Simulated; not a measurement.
{"formula": "Ca2Mn2Si2C", "space_group": "C2/m", "property": "Bader charges", "method": {"name": "r²SCAN, with Bader's analysis of the density", "program": "our DFT code", "known_error": "In our tests on over 100 crystals, our DFT code's and VASP's mean charges of an element differed by 0.01 e in the median, and by about 0.3 e at most, in perchlorates, where our DFT code's match a calculation with all the electrons."}, "notes": ["A Bader charge is not an oxidation state: in a salt it's usually smaller, and in an alloy it also counts how the atoms share the space.", "Our own script averages the atoms' charges, and gives any maximum of the density on a bond between two like atoms of a non-metal or metalloid to those atoms.", "Electrons between the atoms, as in an electride, count as an atom's unless the density has a maximum there.", "The remaining notes are on the crystal's structure and ground state.", "r²SCAN can give a metal moments that are too large, or that the real one lacks, and can choose the wrong order."], "structure": {"cell": {"a": 10.888, "b": 4.055, "c": 7.082, "beta": 129.83}, "sites": [["Ca", "4i", 0.4312, 0, 0.7004], ["Mn", "4i", 0.1989, 0, 0.0844], ["Si", "4i", 0.1442, 0, 0.6956], ["C", "2a", 0, 0, 0]], "relaxed_in": "r²SCAN", "starting_structure": "a calculated one, made by putting other elements into a structure from the Materials Project or the Crystallography Open Database and relaxing it with the learned potential PET-OMat"}, "values": {"mean_charges_e": {"Ca": 1.39, "Mn": 0.42, "Si": -1.07, "C": -1.47}, "mean_basin_volumes_Å3": {"Ca": 13.3, "Mn": 14.0, "Si": 24.5, "C": 16.5}}, "ground_state": {"method": "r²SCAN", "program": "our DFT code", "energy_above_hull_meV_per_atom": 70, "magnetic_order": "antiferromagnetic"}, "run_times": {"this_property": ["Our DFT code, r²SCAN single point with Bader charges (14 atoms, 384 k-points, spin-polarised): 37 s on 16 vCPUs (AMD EPYC)."]}}